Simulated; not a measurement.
{"formula": "Sc4Co2IrCu", "space_group": "R-3m", "property": "magnetic ordering temperature, exchange couplings and magnons", "method": {"name": "r²SCAN linear response, with a classical Monte Carlo", "program": "The DFT code and UppASD 6.0.2"}, "notes": ["The spins are turned slightly, with all the electrons free to relax, and the energy is mapped on E = −Σ J e·e over pairs of unit vectors, so a positive J favours parallel spins.", "The model leaves out anisotropy, which can hold a collinear order against a small gain.", "The Curie–Weiss temperature is much rougher than an ordering temperature, and can have the wrong sign where couplings compete.", "A coupling's neighbours are the number of such pairs that an atom of its first site has, on average.", "The values leave out spin–orbit coupling.", "The remaining notes are on the crystal's structure and ground state.", "r²SCAN puts the magnetic metals Cr, Fe and Co too low in energy beside many of their compounds, so one that has been made can seem unstable, most of all where that element is among its competing phases.", "r²SCAN can give a metal moments that are too large, or that the real one lacks, and can choose the wrong order."], "caution": "Some of these results are doubtful; see the notes after them.", "structure": {"cell": {"a": 4.521, "c": 22.203}, "sites": [["Sc", "6c", 0, 0, 0.1233], ["Sc", "6c", 0, 0, 0.3737], ["Co", "6c", 0, 0, 0.25], ["Ir", "3a", 0, 0, 0], ["Cu", "3b", 0, 0, 0.5]], "relaxed_in": "r²SCAN", "starting_structure": "a calculated one from the Alexandria database"}, "values": {"neel_temperature_K": null, "mean_field_temperature_K": null, "curie_weiss_temperature_K": 210, "model_keeps_the_order": false, "magnon_bandwidth_meV": null, "mean_spins_with_what_they_induce_μB": {"Co": 0.82}, "chief_couplings": [{"pair": "Co–Co", "distance_Å": 4.52, "neighbours": 12, "spins": "67% opposed", "J_meV": {"from": -7.4, "to": -0.4}}, {"pair": "Co–Co", "distance_Å": 6.4, "neighbours": 6, "spins": "parallel", "J_meV": 18.2}, {"pair": "Co–Co", "distance_Å": 7.84, "neighbours": 24, "spins": "67% opposed", "J_meV": {"from": -1.4, "to": 0.1}}, {"pair": "Co–Co", "distance_Å": 9.05, "neighbours": 2, "spins": "parallel", "J_meV": -0.7}, {"pair": "Co–Co", "distance_Å": 9.05, "neighbours": 4, "spins": "parallel", "J_meV": 0.5}, {"pair": "Co–Co", "distance_Å": 9.05, "neighbours": 6, "spins": "parallel", "J_meV": 0.0}, {"pair": "Co–Co", "distance_Å": 10.12, "neighbours": 24, "spins": "67% opposed", "J_meV": {"from": -0.5, "to": 0.6}}, {"pair": "Co–Co", "distance_Å": 13.57, "neighbours": 36, "spins": "67% opposed", "J_meV": {"from": -0.9, "to": 0.4}}]}, "ground_state": {"method": "r²SCAN", "program": "dft", "energy_above_hull_meV_per_atom": 21, "magnetic_order": "antiferromagnetic"}, "notes_on_the_results": {"notes": ["In this calculation it is a metal.", "All of one atom's couplings add up to: Co +111 meV. In such a sum each counts as positive where it favours this order. The model fades them out between 12 and 24 Å, and each sum is of the faded ones, though the chief couplings are given whole. Pairs that the crystal's symmetry relates have different couplings in this order, which no Heisenberg model on a rigid lattice would give. The couplings are therefore averaged, and then add up to: Co +123 meV. In the model, parallel spins lie 34 meV per spin above this order, with the structure held.", "In the model this order is stable against every small turn, so no spiral, canting or other order lies lower. That is for the averaged couplings. With those that were calculated, a small turn lowers this order's energy markedly, so a canted state or another order may lie lower.", "In a classical Monte Carlo (UppASD) it orders at 353 K, against 474 K in mean field. Moments this small change their size as they turn, which the model leaves out, so the temperatures may be wrong by a factor of two or more.", "Magnons, by UppASD's linear spin-wave theory without anisotropy: their band is 563 meV wide, and long waves travel at 86 km/s. The higher magnons would be broadened by the electrons' spin flips. The model holds these small moments at a fixed size, so its magnons may be far off.", "Since the couplings that were calculated leave this order far from stable, neither its ordering temperatures nor its magnons count as values.", "The response is on a k-mesh of 378 points, with a smearing of 0.1 eV.", "A metal's distant couplings converge slowly. In our test on 142 metals of up to 16 atoms, by the force theorem, a k-mesh 1.5 times as fine, with the couplings faded out by 36 Å, changed the mean-field temperature by a median 1%. It changed those stiffnesses and magnon speeds that we would give as values by a median 3%, and one in ten by over 14%, and it reversed the order's stability against small turns in 9 of the metals."]}, "run_times": {"this_property": ["r²SCAN single point (16 atoms, 54 k-points, spin-polarised, light settings): 20 s on 4 vCPUs (AMD EPYC).", "r²SCAN single point with exchange couplings (16 atoms, 378 k-points, spin-polarised): 9.5 min on 16 vCPUs (Intel Xeon).", "UppASD, classical Heisenberg Monte Carlo temperature scan with the model's ground state and spin waves (4 spins and 1,868 couplings per cell, supercells of some thousands of spins): 8.6 min on 2 vCPUs (AMD EPYC).", "Together these used 2.8 vCPU-hours."]}}